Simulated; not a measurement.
{"formula": "Y3MgC", "space_group": "Pm-3m", "property": "electric field gradients and quadrupole couplings", "method": {"name": "r²SCAN", "program": "dft", "known_error": "In our tests on 74 crystals, none a known magnet or with a U, 83 quadrupole couplings lay typically 10% from the measured ones, but small ones can be far off, and in four salts with nearly degenerate d orbitals Fe's Mössbauer splittings were mostly 1.6 to 3 times too large."}, "notes": ["The gradients are for atoms at rest. Vzz is the tensor's principal value of largest size.", "The gradients are those of the magnetic state, whose order, uneven filling of the orbitals or slight distortion can give a site a gradient or an asymmetry that the structure's symmetry forbids. Where it makes a site's atoms differ, the largest is given.", "The remaining notes are on the crystal's structure and ground state.", "r²SCAN can give a metal moments that are too large, or that the real one lacks, and can choose the wrong order."], "structure": {"cell": {"a": 4.99}, "sites": [["Y", "3c", 0, 0.5, 0.5], ["Mg", "1a", 0, 0, 0], ["C", "1b", 0.5, 0.5, 0.5]], "relaxed_in": "r²SCAN", "starting_structure": "a calculated one, made by putting other elements into a structure from the Materials Project or the Crystallography Open Database and relaxing it with the learned potential PET-OMat"}, "values": {"sites": {"Y": {"Vzz_1e21_V_per_m2": -21.5, "asymmetry": 0.0, "Vzz_axis": "along ⟨100⟩ (towards a neighbouring C)"}, "Mg": {"Vzz_1e21_V_per_m2": 0.0}, "C": {"Vzz_1e21_V_per_m2": 0.0}}}, "ground_state": {"method": "r²SCAN", "program": "dft", "energy_above_hull_meV_per_atom": 0, "magnetic_order": "ferromagnetic"}, "notes_on_the_results": {"notes": ["Among the atoms of Y, Vzz lies along 3 different directions."]}, "run_times": {"this_property": ["r²SCAN single point with electric field gradients, 2 runs (5 atoms, spin-polarised): 27 s (1,458 k-points) and 52 s (3,456 k-points) on 4 vCPUs (AMD EPYC)."]}}